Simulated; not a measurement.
{"formula": "LaY2Ni9", "space_group": "R-3m", "property": "electric field gradients and quadrupole couplings", "method": {"name": "r²SCAN", "program": "our DFT code", "known_error": "In our tests on 74 crystals, none a known magnet or with a U, 83 quadrupole couplings lay typically 10% from the measured ones, but small ones can be far off, and in four salts with nearly degenerate d orbitals Fe's Mössbauer splittings were mostly 1.6 to 3 times too large."}, "notes": ["The gradients are for atoms at rest. Vzz is the tensor's principal value of largest size. A coupling is the size of eQVzz/h, for the isotope's tabulated quadrupole moment Q (Stone, IAEA, INDC(NDS)-0833, 2021). A site's number counts its element's sites in the structure's order.", "The gradients are those of the magnetic state, whose order, uneven filling of the orbitals or slight distortion can give a site a gradient or an asymmetry that the structure's symmetry forbids. Where it makes a site's atoms differ, the largest is given. An NQR line leaves out the hyperfine field of that order, which would split it."], "caution": "Some of these results are doubtful; see the notes after them.", "values": {"sites": {"La": {"Vzz_1e21_V_per_m2": 10.7, "asymmetry": 0.0, "Vzz_axis": "along c", "isotope": "139La", "quadrupole_coupling_size_MHz": 53.3, "highest_NQR_line_MHz": 11.4}, "Y": {"Vzz_1e21_V_per_m2": 1.36, "asymmetry": 0.0}, "Ni1": {"Vzz_1e21_V_per_m2": -2.02, "asymmetry": 0.0, "isotope": "61Ni", "quadrupole_coupling_size_MHz": 7.93, "highest_NQR_line_MHz": 3.96}, "Ni2": {"Vzz_1e21_V_per_m2": -1.38, "asymmetry": 0.0, "isotope": "61Ni", "quadrupole_coupling_size_MHz": 5.42, "highest_NQR_line_MHz": 2.71}, "Ni3": {"Vzz_1e21_V_per_m2": -3.08, "asymmetry": 0.55, "isotope": "61Ni", "quadrupole_coupling_size_MHz": 12.1, "highest_NQR_line_MHz": 6.33}}}, "structure": {"cell": {"a": 4.987, "c": 24.167}, "sites": [["La", "3a", 0, 0, 0], ["Y", "6c", 0, 0, 0.1398], ["Ni", "3b", 0, 0, 0.5], ["Ni", "6c", 0, 0, 0.333], ["Ni", "18h", 0.1661, 0.8339, 0.2505]], "relaxed_in": "r²SCAN", "starting_structure": "a calculated one from the Open Quantum Materials Database"}, "ground_state": {"method": "r²SCAN", "program": "our DFT code", "energy_above_hull_meV_per_atom": 5, "magnetic_order": "ferromagnetic"}, "notes_on_the_results": {"notes": ["The gradient at Ni1, Ni2 and Ni3 is less sure than the known error says. In our repeats of gradients over 0.3 × 10²¹ V/m² that passed our other checks, our DFT code's and VASP's sizes differed by over a quarter at 17 of 48 sites of Ni and 12 of 44 of Ir, against 4% of all others.", "At Y, Ni1, Ni2 and Ni3, a coarser mesh of k-points may change the gradient by up to a quarter, or by 0.04 × 10²¹ V/m² where it is small.", "The remaining notes are on the crystal's structure and ground state.", "DFT often gives a metal weak moments that the real one lacks, so this one's may not be real."]}, "run_times": {"this_property": ["Our DFT code, r²SCAN single point with electric field gradients, 2 runs (12 atoms, spin-polarised): 26 s (500 k-points) and 52 s (1,323 k-points) on 16 vCPUs (AMD EPYC)."]}}